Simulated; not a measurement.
{"formula": "LaIrO3", "space_group": "Pnma", "property": "relaxed structure and formation energy", "method": {"name": "r²SCAN", "program": "our DFT code", "known_error": "On oxides and halides in our tests, it missed measured formation enthalpies by 0.07 eV per atom and volumes by 1% on average. Its competing phases and elements may have used any of our builds. Put on one zero, their energies agreed within 0.13 meV per atom in nine of ten, but about one magnetic run in fifty ended in another state."}, "notes": ["A learned potential took the relaxation's first steps, and DFT finished it. No distortion of lower symmetry was looked for, except any that an order of spins or orbitals brings, so the crystal may be unstable against one.", "The values with spin–orbit coupling rest on a further run, with no atom moved. All the others leave it out. In our tests on six compounds, our DFT code and VASP differed by 0.01 eV per atom on average in the coupling's effect on the formation energy.", "The hull is built from a list of measured and predicted phases of these elements, in the same method. Most of those were relaxed by a learned potential and then loosely by DFT, which in a few left the potential's cell as it was.", "In our tests the cohesive energies of 22 transition metals missed by 0.4 eV per atom on average, and a compound carries its elements' errors in proportion.", "A label such as O1 counts that element's sites, in the structure's order.", "The formation energy is relative to double hcp La, fcc Ir and O₂ molecules.", "In our tests on compounds of Rh, Ir, Pd, Pt or Au with oxygen or a halogen, the gap in r²SCAN was typically 30 to 50% narrower than HSE06's, which may itself be too wide."], "values": {"formation_energy_eV_per_atom": -2.232, "energy_above_hull_meV_per_atom": 75, "cohesive_energy_eV_per_atom": 6.15, "band_gap_eV": 1.1, "gap_is_direct": true, "least_direct_gap_eV": 1.1, "density_g_per_cm3": 9.89, "volume_Å3_per_atom": 12.73, "magnetic_order": "none", "formation_energy_with_spin_orbit_eV_per_atom": -2.243, "band_gap_with_spin_orbit_eV": 1.02, "least_direct_gap_with_spin_orbit_eV": 1.02, "dimensions_of_bonding": 3, "is_polar": false, "nearest_neighbours_Å": {"Ir–O": 2.07, "La–O": 2.35}, "neighbours": {"La": "8 O at 2.35 to 2.75 Å [1 more O at 3.23 Å]", "Ir": "6 O (2 at 2.07, 2 at 2.09 and 2 at 2.11 Å) [IrO₆ octahedron]", "O1": "2 Ir at 2.07 Å (147° apart) and 2 La at 2.35 and 2.45 Å", "O2": "2 Ir at 2.09 and 2.11 Å (146° apart) and 3 La (1 at 2.41, 1 at 2.62 and 1 at 2.75 Å)"}, "shortest_distances_of_other_pairs_Å": {"La–Ir": 3.21, "La–La": 3.85, "Ir–Ir": 3.96}, "lowest_mixture_of_other_formulas": [{"formula": "La3Ir3O11", "space_group": "Pn-3", "share_of_atoms": 0.537, "formation_energy_eV_per_atom": -2.205, "structure_is_from": "the Materials Project"}, {"formula": "La5Ir2O12", "space_group": "C2/m", "share_of_atoms": 0.4, "formation_energy_eV_per_atom": -2.809, "structure_is_from": "Alexandria"}, {"formula": "Ir", "share_of_atoms": 0.063}], "energy_above_that_mixture_meV_per_atom": 75}, "structure": {"cell": {"a": 5.897, "b": 7.928, "c": 5.446}, "sites": [["La", "4c", 0.0715, 0.25, 0.4775], ["Ir", "4a", 0, 0, 0], ["O", "4c", 0.4703, 0.25, 0.6044], ["O", "8d", 0.1978, 0.5509, 0.6866]], "relaxed_in": "r²SCAN", "before_relaxation": {"source": "a calculated one from the Alexandria database", "space_group": "Pnma", "cell": {"a": 5.984, "b": 7.954, "c": 5.455}, "sites": [["La", "4c", 0.0769, 0.25, 0.474], ["Ir", "4a", 0, 0, 0], ["O", "4c", 0.4656, 0.25, 0.6115], ["O", "8d", 0.1964, 0.553, 0.6823]]}}, "notes_on_the_results": {"notes": ["Through its 8 O, La shares faces with 2 Ir, edges with 4 La and 4 Ir, and corners with 6 La and 2 Ir. Through its 6 O, Ir shares faces with 2 La, edges with 4 La, and corners with 2 La and 6 Ir (Ir–O–Ir 146 to 147°).", "Another structure of this formula, one built by analogy with a form of LaCoO₃, in space group R-3c, lies 18 meV per atom above the crystal.", "The relaxed crystal is itself among the listed phases, one built by analogy with a form of LaRhO₃.", "No moments survive from a start with parallel spins.", "The band gap is direct, at Γ."]}, "run_times": {"relaxation_and_ground_state": ["The learned potential PET-MAD, first guess at the structure, which DFT may not use (20 atoms): 9 s on 4 vCPUs (AMD EPYC).", "Our DFT code, r²SCAN single point, 3 runs (20 atoms): from 8 s (24 k-points) to 50 s (150 k-points) on 4 vCPUs (Intel Xeon), summing to 78 s.", "Our DFT code, r²SCAN relaxation (20 atoms, 36 k-points, 6 steps): 16 s on 4 vCPUs (Intel Xeon 6975P-C).", "Our DFT code, r²SCAN single point with band energies, 2 runs (20 atoms, 36 k-points): 8 s (bands at 19 k-points) and 61 s (bands at 72 k-points) on 4 vCPUs (AMD EPYC).", "Our DFT code, r²SCAN+SOC single point with band energies (20 atoms, 24 k-points, bands at 13 k-points): 38 s on 4 vCPUs (AMD EPYC).", "Together these used 14 vCPU-minutes."]}}